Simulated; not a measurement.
{"formula": "LaRu2Si2", "space_group": "I4/mmm", "property": "surface energy and work function", "of": {"face": "(0 0 1)", "terminations": ["La, with Si at 1.42 Å beneath it as cut", "Si, with 2 Ru at 1.08 Å beneath it as cut"]}, "method": {"name": "r²SCAN on a slab", "program": "dft", "known_error": "In our r²SCAN tests, work functions were 0.2 eV too low on average and up to 0.7 (37 faces of 16 crystals), and five elements' mean surface energies within 21% of measurement; compounds' are untested."}, "notes": ["The surface stress is rough: in our test on one face of a metal, it went from 0.8 to 1.9 N/m with the mesh and the thickness.", "The cut breaks 22.4 La–Ru (3.27 Å) and 22.4 La–Si (3.31 Å) bonds per nm², for the two new faces together.", "The slab's two sides differ, so its energy and stress are their means, and any pair of numbers is in the order of the terminations.", "The slab is bare and stoichiometric. A learned potential (PET-OMat) chose its cut and starting positions, from which r²SCAN relaxed it, with its middle held. A reconstruction may have been missed, and no other thickness was tried."], "values": {"mean_surface_energy_J_per_m2": 1.46, "work_function_eV": [2.1, 4.95], "mean_tensile_surface_stress_averaged_over_directions_N_per_m": 0.3, "outer_atoms_move_out_from_slab_middle_A": [{"La": -0.27}, {"Si": -0.14}]}, "structure": {"cell": {"a": 4.228, "c": 10}, "sites": [["La", "2a", 0, 0, 0], ["Ru", "4d", 0, 0.5, 0.25], ["Si", "4e", 0, 0, 0.3583]], "relaxed_in": "r²SCAN", "starting_structure": "a calculated one from the Materials Project", "slab": {"atoms": 15, "thickness_A": 15.0, "surface_cell": {"a": 4.23, "b": 4.23, "gamma": 90.0}}}, "ground_state": {"method": "r²SCAN", "program": "dft", "energy_above_hull_meV_per_atom": 0, "magnetic_order": "none"}, "notes_on_the_results": {"notes": ["Another cut of this face gives 1.36 J/m²."]}, "run_times": {"this_property": ["The learned potential PET-OMat, first guess at the structure, which DFT may not use (5 atoms): 12 s on 4 vCPUs (AMD EPYC).", "The learned potential PET-OMat, screening and relaxations of candidate slabs, 3 runs (at most 112 atoms): from 32 s (1 face) to 75 s (12 faces) on 16 vCPUs, summing to 2.4 min.", "r²SCAN relaxation in a fixed cell (15 atoms, 81 k-points, cell with vacuum, 5 steps): 36 s on 4 vCPUs (Intel Xeon 6975P-C).", "r²SCAN relaxation in a fixed cell, 4 runs (cell with vacuum): from 19 s (30 atoms, 49 k-points, 4 steps) to 60 s (40 atoms, 35 k-points, 6 steps) on 16 vCPUs (AMD EPYC), summing to 2.6 min.", "r²SCAN single point, 6 runs: from 13 s (5 atoms, 13×13×13 k-mesh) to 2.4 min (30 atoms, 100 k-points, cell with vacuum) on 4 vCPUs, summing to 6.0 min.", "r²SCAN single point, 4 runs: from 32 s (20 atoms, 169 k-points, cell with vacuum) to 1.9 min (40 atoms, 70 k-points, cell with vacuum) on 16 vCPUs (AMD EPYC), summing to 3.8 min.", "Together these used 2.8 vCPU-hours.", "These runs were for 5 cuts of its faces together."]}}